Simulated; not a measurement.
{"formula": "Ce3Pd3Bi4", "space_group": "I-43d", "property": "relaxed structure and ground state", "method": {"name": "LDA", "program": "dft", "in_general": "The crystal is relaxed with density functional theory in a plane-wave PAW code, using LDA, the local density approximation, with spin. DFT starts from a learned potential's guess (PET-MAD or PET-OMat) where that lies near the starting structure, and from the starting structure too where the guess goes far. A few collinear magnetic orders are tried wherever a moment survives, and the relaxation keeps the starting symmetry unless such an order lowers it. All this is at 0 K, for perfectly ordered crystals, without zero-point energy, spin–orbit coupling, a Hubbard U or long-range dispersion forces.", "caveats": ["Spin–orbit coupling, which is left out, may narrow or close this gap. In our tests on 266 insulators with bismuth, pooled over methods from PBE and r²SCAN to hybrids and G₀W₀, it took 0.45 eV off the gap in the median, and up to 1.7.", "Its PAW files were made for PBE, and in tests two programs' LDA formation energies typically differed by 0.01 eV per atom, and by 0.02 in oxides."]}, "notes": ["Ce's 4f electrons are in the valence. Functionals often place such levels poorly, and we haven't tested LDA on them."], "values": {"volume_Å3_per_atom": 23.63, "density_g_per_cm3": 11.07, "formation_energy_eV_per_atom": -0.791, "band_gap_eV": 0.2, "least_direct_gap_eV": 0.27, "magnetic_order": "none"}, "structure": {"cell": {"a": 9.813}, "sites": [["Ce", "12a", 0.375, 0, 0.25], ["Pd", "12b", 0.875, 0, 0.25], ["Bi", "16c", 0.0865, 0.0865, 0.0865]], "relaxed_in": "LDA", "starting_structure": "a calculated one from the Materials Project", "before_relaxation": {"space_group": "I-43d", "cell": {"a": 10.017}, "sites": [["Ce", "12a", 0.375, 0, 0.25], ["Pd", "12b", 0.875, 0, 0.25], ["Bi", "16c", 0.0849, 0.0849, 0.0849]]}}, "notes_on_the_results": {"notes": ["Relaxed Ce₃Pd₃Bi₄: space group I-43d, 20 atoms in the primitive cell, 23.63 Å³ per atom, 11.07 g/cm³", "Neighbours: Ce has 4 Pd at 3.00 Å and 8 Bi (4 at 3.36 and 4 at 3.43 Å). Pd has 4 Bi at 2.76 Å and 4 Ce at 3.00 Å. Bi has 3 Pd at 2.76 Å and 6 Ce (3 at 3.36 and 3 at 3.43 Å). The shortest Bi–Bi distance is 3.63 Å.", "Formation energy: −0.791 eV per atom, from fcc Ce (space group Fm-3m), fcc Pd (space group Fm-3m) and rhombohedral Bi (space group R-3m).", "Magnetism: no moments survive from a start with parallel spins.", "Band gap (LDA): 0.20 eV, indirect, from H to a point near k = (0.19, 0, 0). The least direct gap is 0.27 eV, at a point near k = (0.76, 0, 0). Spin–orbit coupling, which is left out, may narrow or close this gap. In our tests on 266 insulators with bismuth, pooled over methods from PBE and r²SCAN to hybrids and G₀W₀, it took 0.45 eV off the gap in the median, and up to 1.7. Here k is in the reciprocal axes of the conventional cell."]}, "run_times": {"this_calculation": ["LDA single point, 5 runs (20 atoms): from 7 s (3×3×3 k-mesh, light settings) to 3.2 min (3×3×3 k-mesh, spin-polarised) on 4 vCPUs, summing to 5.2 min.", "LDA relaxation (20 atoms, 4×4×4 k-mesh, 5 steps): 3.1 min on 4 vCPUs (Intel Xeon).", "LDA single point with band energies, 3 runs (20 atoms, 4×4×4 k-mesh): from 61 s (bands at 17 k-points) to 3.3 min (bands at 33 k-points) on 4 vCPUs, summing to 5.8 min.", "Together these used 57 vCPU-minutes."]}}